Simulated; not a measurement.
{"formula": "SrNi6As2", "space_group": "P4/mmm", "property": "optical response and colour of a metal", "method": {"name": "r²SCAN", "program": "dft", "known_error": "In our tests on 21 metals, its reflectance near 633 nm missed the measured one by 4 percentage points in the median, but by 19 to 28 in copper, TiN and AuAl₂, and in an earlier test by 38 in VN."}, "notes": ["The spectrum is that of independent particles, without local fields or spin–orbit coupling. The free electrons' damping isn't calculated, but taken as 0.1 eV. The transitions between bands are smeared by 0.1 eV, and their lifetimes, which would smooth peaks and dips, are left out.", "A reflectance is a flat surface's at normal incidence, and the colour is that of its mirror reflection in daylight. They and ε are means over polarisations. The film is free-standing and has that mean ε, and the sunlight is AM1.5G. The sphere is far smaller than the wavelength, and a value for a range is a mean over photon energy.", "These are the figures of the magnetic order that is given, and can change much with that order. The plasma energy and colour can be far off if the moments are false.", "The lowest plasmon is taken as the first energy at which ε₁ rises through zero with an ε₂ under 2, or under 5 if that zero is sharp. The strongest peak of energy loss can lie far higher. Over 8 eV ε₁ often grazes zero, so the plasmon can be many eV wide, and another zero could have counted. Its energy hasn't been tested against measurement.", "The remaining notes are on the crystal's structure and ground state.", "r²SCAN can give a metal moments that are too large, or that the real one lacks, and can choose the wrong order."], "values": {"unscreened_plasma_energy_of_free_electrons_eV": 3.36, "least_unscreened_plasma_energy_over_polarisations_eV": 2.87, "polarisation_of_plasmon_and_onset": "across c", "lowest_plasmon_eV": 14.35, "interband_onset_eV": null, "reflectance_percent": {"450 nm": 45, "550 nm": 56, "633 nm": 62, "650 nm": 62}, "permittivity_at_633_nm": {"ε1": -7.9, "ε2": 15}, "interband_ε2": {"0.5 eV": 75, "0.75 eV": 51, "1 eV": 35, "1.25 eV": 27, "1.5 eV": 22, "2 eV": 14, "3 eV": 8.7, "5 eV": 6.1}, "plasmonic_quality_−ε1/ε2_at_633_nm": 0.53, "colour_CIELAB": {"L*": 80, "a*": 1, "b*": 10, "C*": 10}, "sunlight_absorbed_by_an_opaque_piece_percent": 39, "daylight_through_a_10_nm_film_percent": 35, "width_of_hyperbolic_range_eV": 0.0, "absorption_of_a_small_sphere_in_water_um2_per_um3": {"400 to 700 nm": 25, "700 to 1350 nm": 5.6}, "mean_interband_ε2_from_800_to_2500_nm": 39}, "structure": {"cell": {"a": 4.02, "c": 8.316}, "sites": [["Sr", "1a", 0, 0, 0], ["Ni", "1b", 0, 0, 0.5], ["Ni", "1d", 0.5, 0.5, 0.5], ["Ni", "4i", 0, 0.5, 0.3379], ["As", "2h", 0.5, 0.5, 0.1988]], "relaxed_in": "r²SCAN", "starting_structure": "a calculated one from the Alexandria database"}, "ground_state": {"method": "r²SCAN", "program": "dft", "energy_above_hull_meV_per_atom": 93, "magnetic_order": "ferromagnetic"}, "notes_on_the_results": {"notes": ["The free electrons' plasma energy is 3.36 eV (3.6 across c and 2.9 along c). The plasmon is given for light polarised across c, where the crystal conducts best. That polarisation's ε₁ first rises through zero at 3.96 eV, but with an ε₂ of 4.3 that is too damped to count as a plasmon. With such a loss a zero counts only if its width is under a fifth of its energy, and this one's width is 1.95 eV. The lowest zero that is sharp, or has little loss, is the plasmon at 14.35 eV.", "For light polarised across c, the ε₂ of the transitions between bands is already over 1 at 0.3 eV, the lowest energy that is looked at, so no onset is given. A clear window, in which it stays under 1 just above the plasmon, is looked for only where the plasmon lies under 5 eV.", "At 633 nm, depending on the polarisation, it reflects 63% across c and 59% along c, a contrast of 3 points by the unrounded values.", "Between 0.5 and 5 eV, a small sphere of it in water absorbs with its most prominent peak at 3.72 eV, where its cross-section for each volume is 62 μm² per μm³ and ε is −1.3 + 4.8i for the polarisation that absorbs most. The sphere's plasmon needs ε₁ near −3.5 and a small ε₂.", "From 2.53 eV to 3.08 eV, ε₁ is negative for one polarisation and positive for another, and that is the widest of several such stretches. But to count as hyperbolic it has to be larger in size than ε₂ in both, and no such range is 0.05 eV wide. Within that stretch it comes nearest at 2.92 eV, where ε is −2.4 + 8.1i across c and 1.2 + 9.4i along c."]}, "run_times": {"this_property": ["r²SCAN single point with independent-particle optics (9 atoms, 648 k-points, 324-point k-mesh for the optics, 157 bands, k·p interpolation between the k-points, spin-polarised): 6.2 min on 4 vCPUs (Intel Xeon)."]}}